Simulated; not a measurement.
{"formula": "Ce6N3S4Br", "space_group": "Pnma", "property": "a calculation that gave no result", "of": {"calculation": "relaxation and ground state"}, "method": {"name": "r²SCAN", "program": "dft"}, "structure": {"cell": {"a": 11.523, "b": 4.075, "c": 27.474}, "sites": [["Ce", "4c", 0.0585, 0.25, 0.0771], ["Ce", "4c", 0.0606, 0.25, 0.8077], ["Ce", "4c", 0.1002, 0.25, 0.5364], ["Ce", "4c", 0.124, 0.25, 0.2839], ["Ce", "4c", 0.2517, 0.25, 0.672], ["Ce", "4c", 0.2547, 0.25, 0.9357], ["N", "4c", 0.3864, 0.25, 0.7379], ["N", "4c", 0.4008, 0.25, 0.9861], ["N", "4c", 0.4379, 0.25, 0.6242], ["S", "4c", 0.2946, 0.25, 0.1022], ["S", "4c", 0.3115, 0.25, 0.363], ["S", "4c", 0.3551, 0.25, 0.4955], ["S", "4c", 0.3652, 0.25, 0.2357], ["Br", "4c", 0.4618, 0.25, 0.8624]], "relaxed_in": null, "starting_structure": "a measured one from the Crystallography Open Database"}, "notes_on_the_results": {"notes": ["It was stopped before it finished."]}, "run_times": {"relaxation_and_ground_state": ["The learned potential PET-MAD, first guess at the structure, which DFT may not use (56 atoms): 14 s on 4 vCPUs (AMD EPYC).", "r²SCAN single point, 2 runs (56 atoms, 10 k-points, spin-polarised): 42 to 62 min each on 16 vCPUs (AMD EPYC).", "r²SCAN single point, 15 runs (spin-polarised, light settings): from 36 min (56 atoms, 42 k-points) to 2.9 h (112 atoms, 24 k-points) on 32 vCPUs, summing to 16 h.", "r²SCAN relaxation, with its SCF unconverged, 2 runs (56 atoms, spin-polarised): 15 min (21 k-points) and 17 min (42 k-points) on 16 vCPUs (AMD EPYC).", "r²SCAN relaxation, 2 runs (56 atoms, spin-polarised): 2.2 h (21 k-points, 7 steps) and 2.8 h (42 k-points, 8 steps) on 32 vCPUs.", "r²SCAN single point, with its SCF unconverged, 20 runs (56 atoms, spin-polarised): from 14 min (42 k-points, light settings) to 66 min (72 k-points) on 16 vCPUs, summing to 9.9 h.", "r²SCAN single point, with its SCF unconverged (112 atoms, 24 k-points, spin-polarised, light settings): 27 min on 32 vCPUs (AMD EPYC).", "r²SCAN single point (56 atoms, 42 k-points, light settings): 31 s on 16 vCPUs (AMD EPYC).", "Together these used 895 vCPU-hours."]}}